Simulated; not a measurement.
{"formula": "Sr9Cu2Zn4O14", "space_group": "C2/m", "property": "vacancy", "of": {"defect": "Zn vacancy", "site": ["Zn", "4i", 0.3899, 0, 0.7972], "ends_as": "Cu on Zn's site, 4.7 Å from a vacancy of Cu", "charge": 0}, "method": {"name": "r²SCAN supercell, relaxed in a fixed cell", "program": "dft", "known_error": "In 25 pure metals the vacancy's energy was 0.3 eV from the measured one on average and up to 1.1 eV off, and five vacancies other than O's in compounds with a gap were 0.2 to 1.1 eV too low; no alloy or metallic compound was checked, and of magnetic compounds only two oxides, whose O vacancies were 0.3 and 0.9 eV too high."}, "notes": ["It is in a supercell of 87 atoms that repeats every 10.8 Å.", "In the compound the chemical potential of Zn is at most its element's, and wherever it is lower, the vacancy costs less by as much.", "Only the neutral defect was calculated, though in a crystal with a gap a charged one may cost less.", "An element's sites are numbered in the order in which the structure lists them.", "The remaining notes are on the crystal's structure and ground state.", "r²SCAN binds monovalent Cu in oxides too weakly against divalent Cu and the metal, by about 0.1 eV for each Cu atom in our test against measurement. So it makes Cu₂O unstable against CuO and Cu, though the real one is stable.", "r²SCAN puts Cu's and Ag's filled d levels too high, so such a compound's gap is typically 0.8 to 1.5 eV too narrow, and can close."], "caution": "Some of these results are doubtful; see the notes after them.", "structure": {"cell": {"a": 22.109, "b": 3.614, "c": 11.298, "beta": 98.62}, "sites": [["Sr", "2a", 0, 0, 0], ["Sr", "4i", 0.0096, 0, 0.3087], ["Sr", "4i", 0.1866, 0, 0.3977], ["Sr", "4i", 0.1862, 0, 0.7251], ["Sr", "4i", 0.1934, 0, 0.0703], ["Cu", "4i", 0.3933, 0, 0.1238], ["Zn", "4i", 0.3899, 0, 0.7972], ["Zn", "4i", 0.3975, 0, 0.4616], ["O", "4i", 0.0811, 0, 0.5906], ["O", "4i", 0.0936, 0, 0.1437], ["O", "4i", 0.2974, 0, 0.7689], ["O", "4i", 0.3033, 0, 0.4297], ["O", "4i", 0.3095, 0, 0.0986], ["O", "4i", 0.4114, 0, 0.6355], ["O", "4i", 0.4748, 0, 0.1497]], "relaxed_in": "r²SCAN", "starting_structure": "a measured one from the Crystallography Open Database"}, "values": {"formation_energy_with_its_atom_put_in_its_element_eV": 3.15, "the_same_with_no_atom_moved_eV": 5.83, "element_as": "hcp Zn (space group P6_3/mmc)", "change_of_net_moment_muB": 0.0}, "ground_state": {"method": "r²SCAN", "program": "dft", "energy_above_hull_meV_per_atom": 2, "magnetic_order": "none"}, "notes_on_the_results": {"notes": ["Of the sites that DFT relaxed, the cheapest is Zn1.", "Relaxing moves the nearest atoms: 4 O by between 0.29 Å inwards and 0.09 Å outwards. One Cu atom moves into the empty site and leaves its own, so the defect is an antisite, 4.7 Å from a vacancy of Cu. The distances that shorten by 0.4 Å or more, to under 3.6 Å, are 2 Cu–O from 4.76 to 1.87 Å, 2 Cu–Sr from 6.99 to 3.17 Å, 1 Cu–O from 6.76 to 1.97 Å, 2 Cu–Sr from 6.99 to 3.33 Å, 1 Cu–O from 4.74 to 2.23 Å, 1 Cu–Cu from 5.83 to 3.47 Å and 3 more, which may include new bonds.", "The crystal's gap in r²SCAN is 2.34 eV, and the vacancy leaves 2.0 empty states in it, about 0.7 eV above the valence band.", "Many real oxides, nitrides and halides trap a hole on one or two anions beside a cation's vacancy, and a functional without exact exchange tends to spread it. So such a vacancy's empty levels may lie much deeper in the gap, and nothing here shows that it is a shallow acceptor.", "A learned potential (PET-OMat) gave DFT its first guesses, and found no other low minimum by pushing the atoms around this vacancy. Eight further starting structures for DFT had a new bond between two of the vacancy's anions. Those gave no clearly lower form. The potential also relaxed nearby atoms of other elements into the empty site. Only its lowest result was a further starting structure for DFT, with one Cu moved in from 4.7 Å away, though the nearest Cu lies at 3.7 Å. That led to the lowest form. No run began with a new bond between the anions around the site that the Cu left, which might lower the form with the moved Cu. A form with the site still empty could persist behind a barrier, which wasn't calculated. Such a starting structure might lower another site too. Such a search can miss a still lower form. Also relaxed: Zn1 from its first guess, 1.33 eV higher (its largest move is Sr's 0.22 Å); Zn2 from its first guess, 1.47 eV higher (its largest move is O's 0.29 Å); Zn2 from a starting structure with bonded anions, 2.79 eV higher (its largest move is O's 1.17 Å and its shortest new contact is O–O at 1.52 Å); Zn1 from a starting structure with bonded anions, 2.83 eV higher; Zn2 from a starting structure with bonded anions, 2.86 eV higher; Zn1 from a starting structure with bonded anions, 2.88 eV higher; Zn2 from a starting structure with bonded anions, 2.91 eV higher; Zn1 from a starting structure with bonded anions, 2.98 eV higher; Zn2 from a starting structure with bonded anions, 3.74 eV higher; Zn1 from a starting structure with bonded anions, 3.88 eV higher. Part of that comparison is only on the relaxation's coarser k-points."]}, "run_times": {"this_property": ["The learned potential PET-OMat, relaxations of a supercell with a vacancy (86 atoms, 2 defect positions): 83 s on 16 vCPUs (AMD EPYC).", "r²SCAN relaxation in a fixed cell, 12 runs (86 atoms, 6 k-points): from 36 s (7 steps) to 1.8 min (spin-polarised, 5 steps) on 16 vCPUs (AMD EPYC), summing to 13 min.", "r²SCAN single point, 24 runs: from 10 s (29 atoms, 45 k-points) to 74 s (86 atoms, 6 k-points, spin-polarised) on 16 vCPUs (AMD EPYC), summing to 20 min.", "r²SCAN single point (29 atoms, 18 k-points): 28 s on 4 vCPUs (AMD EPYC).", "r²SCAN relaxation in a fixed cell, 2 runs (6 k-points): 3.8 min (86 atoms, 7 steps) and 5.9 min (87 atoms, 5 steps) on 4 vCPUs (Intel Xeon).", "r²SCAN single point, 5 runs (86 atoms): from 4.1 min to 18 min (both of those: 6 k-points, spin-polarised) on 4 vCPUs (Intel Xeon), summing to 56 min.", "Together these used 14 vCPU-hours.", "Its runs, timed or not, include those on the perfect crystal, but not any shared ones behind its element's energy.", "Besides those, the learned potential PET-OMat, relaxations with an atom of another element moved into the empty site: 10 min on 16 vCPUs (Intel Xeon), for 64 vacancies at once."]}}